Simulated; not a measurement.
{"series": "The I1 stacking fault on (0 0 0 1) in hcp Re, by biaxial strain", "what_changes": "the biaxial strain", "about": "These values are gathered from the members' own records, and the series may have further members that aren't given here. A pair of members is compared in the methods that have both. The methods disagree on it if two put it in opposite orders, each by more than any stated margin, and it's otherwise too close to tell if one is within that margin. Signs are counted likewise. A percentage is null where the mean size is within the margin. Agreement between methods doesn't show that they're right.", "quantities": [{"quantity": "the fault's energy, in mJ/m²", "methods_and_checks": [{"for": ["−2% of biaxial strain", "+2% of biaxial strain"], "about": "r²SCAN relaxed a member in the DFT code, with plane waves and PAW, and any other functional is a single point on that structure, scaled to its own volume but for HSE06 and TASK. The strain lies in the fault's plane, and the crystal is free along the normal. Against measured intrinsic faults in eight fcc metals, three of them from compilations, the median error was 7% (11 mJ/m²) in r²SCAN, 9% in PBEsol and 21% in RPBE. Other stackings weren't checked, nor any hcp metal but Co. The effect of strain or of carriers hasn't been checked against measurements."}, {"for": ["none"], "about": "r²SCAN relaxed a member in the DFT code, with plane waves and PAW, and any other functional is a single point on that structure, scaled to its own volume but for HSE06 and TASK. Against measured intrinsic faults in eight fcc metals, three of them from compilations, the median error was 7% (11 mJ/m²) in r²SCAN, 9% in PBEsol and 21% in RPBE. Other stackings weren't checked, nor any hcp metal but Co."}], "members": [{"member": "−2% of biaxial strain", "r2SCAN": 66.1, "PBEsol": 72.6, "RPBE": 66.4, "LDA": 75.7}, {"member": "none", "r2SCAN": 44.3, "PBEsol": 62.6, "RPBE": 52.3, "LDA": 70.0}, {"member": "+2% of biaxial strain", "r2SCAN": 35.1, "PBEsol": 54.1, "RPBE": 45.0, "LDA": 62.6}], "agreement": {"margin": 2.0, "all methods": {"on_each_member's_sign": {"agree": 3, "disagree": 0}, "on_each_pair's_order": {"agree": 3, "disagree": 0}}, "PBEsol against r2SCAN": {"on_each_member's_sign": {"agree": 3, "disagree": 0}, "on_each_pair's_order": {"agree": 3, "disagree": 0}, "mean_difference": 14.6, "mean_absolute_difference_as_percent_of_the_mean_size": 30.1, "mean_absolute_difference_in_changes_between_members_as_percent_of_their_mean_size": 40.3}, "RPBE against r2SCAN": {"on_each_member's_sign": {"agree": 3, "disagree": 0}, "on_each_pair's_order": {"agree": 3, "disagree": 0}, "mean_difference": 6.07, "mean_absolute_difference_as_percent_of_the_mean_size": 12.5, "mean_absolute_difference_in_changes_between_members_as_percent_of_their_mean_size": 31.0}, "LDA against r2SCAN": {"on_each_member's_sign": {"agree": 3, "disagree": 0}, "on_each_pair's_order": {"agree": 3, "disagree": 0}, "mean_difference": 20.9, "mean_absolute_difference_as_percent_of_the_mean_size": 43.2, "mean_absolute_difference_in_changes_between_members_as_percent_of_their_mean_size": 57.7}}}]}